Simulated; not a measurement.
{"formula": "Zr6PdIn2", "space_group": "P-62m", "property": "relaxed structure and formation energy", "method": {"name": "r²SCAN", "program": "dft", "known_error": "On alloys and other crystals with few anions or none in our tests, it missed measured formation enthalpies by 0.05 eV per atom and volumes by 1.5% on average. Its competing phases and elements may have used any of our builds. Put on one zero, their energies agreed within 0.13 meV per atom in nine of ten, but about one magnetic run in fifty ended in another state."}, "notes": ["A learned potential took the relaxation's first steps, and DFT finished it. No distortion of lower symmetry was looked for, except any that an order of spins or orbitals brings, so the crystal may be unstable against one.", "The hull is built from a list of measured and predicted phases of these elements, in the same method. Most of those were relaxed by a learned potential and then loosely by DFT, which in a few left the potential's cell as it was.", "In our tests the cohesive energies of 22 transition metals missed by 0.4 eV per atom on average, and a compound carries its elements' errors in proportion.", "The states at the Fermi level are averaged over about 0.1 eV.", "A label such as Zr1 counts that element's sites, in the structure's order.", "The formation energy is relative to ω-Zr (lower in r²SCAN than its usual form), fcc Pd (ferromagnetic in r²SCAN, unlike the real metal; the moments lower that metal by about 10 meV per Pd atom) and tetragonal In.", "Our list of phases has no other structure of this formula, so none was compared."], "caution": "Some of these results are doubtful; see the notes after them.", "structure": {"cell": {"a": 8.184, "c": 3.45}, "sites": [["Zr", "3f", 0.3965, 0, 0], ["Zr", "3g", 0.7422, 0, 0.5], ["Pd", "1a", 0, 0, 0], ["In", "2d", "1/3", "2/3", 0.5]], "relaxed_in": "r²SCAN", "before_relaxation": {"source": "a guess, made by putting other elements into a known structure and scaling its cell", "space_group": "P-62m", "cell": {"a": 8.196, "c": 3.461}, "sites": [["Zr", "3f", 0.4018, 0, 0], ["Zr", "3g", 0.745, 0, 0.5], ["Pd", "1a", 0, 0, 0], ["In", "2d", "1/3", "2/3", 0.5]]}}, "values": {"formation_energy_eV_per_atom": -0.368, "energy_above_hull_meV_per_atom": 37, "cohesive_energy_eV_per_atom": 5.15, "band_gap_eV": 0.0, "states_at_fermi_level_per_eV_per_atom": 0.9, "unenhanced_sommerfeld_coefficient_mJ_per_K2_per_mol_of_atoms": 2.12, "density_g_per_cm3": 7.33, "volume_Å3_per_atom": 22.24, "magnetic_order": "antiferromagnetic", "kind_of_order_is_decided_in_this_method": true, "net_moment_μB_per_formula_unit": 0.0, "dimensions_of_bonding": 3, "is_polar": false, "nearest_neighbours_Å": {"Zr–Pd": 2.73, "Zr–In": 3.05}, "neighbours": {"Zr1": "4 In at 3.05 Å, 1 Pd at 3.25 Å and 8 Zr (2 at 3.31, 4 at 3.33 and 2 at 3.45 Å)", "Zr2": "2 Pd at 2.73 Å (79° apart), 2 In at 3.08 Å and 10 Zr at 3.31 to 3.65 Å", "Pd": "9 Zr (6 at 2.73 and 3 at 3.25 Å)", "In": "9 Zr (6 at 3.05 and 3 at 3.08 Å) and 2 In at 3.45 Å"}, "shortest_distances_of_other_pairs_Å": {"Pd–Pd": 3.45}, "lowest_mixture_of_other_formulas": [{"formula": "Zr3In", "space_group": "Pm-3m", "share_of_atoms": 0.711, "formation_energy_eV_per_atom": -0.298, "structure_is_from": "the Materials Project"}, {"formula": "Zr2Pd2In", "space_group": "P4_2/mnm", "share_of_atoms": 0.222, "formation_energy_eV_per_atom": -0.726, "structure_is_from": "the Materials Project"}, {"formula": "Zr2Pd", "space_group": "I4/mmm", "share_of_atoms": 0.067, "formation_energy_eV_per_atom": -0.49, "structure_is_from": "the Materials Project"}], "energy_above_that_mixture_meV_per_atom": 37}, "notes_on_the_results": {"notes": ["DFT often gives a metal weak moments that the real one lacks, so this one's may not be real."]}, "run_times": {"relaxation_and_ground_state": ["The learned potential PET-MAD, first guess at the structure, which DFT may not use (9 atoms): 13 s on 4 vCPUs (Intel Xeon).", "r²SCAN single point, 10 runs (9 atoms): from 11 s (250 k-points, light settings) to 63 s (250 k-points, spin-polarised, light settings) on 4 vCPUs, summing to 4.7 min.", "r²SCAN single point, 6 runs (spin-polarised): from 18 s (18 atoms, 5×5×5 k-mesh, light settings) to 1.7 min (18 atoms, 252 k-points) on 16 vCPUs (AMD EPYC), summing to 5.2 min.", "r²SCAN relaxation, 2 runs (9 atoms, 275 k-points, 4 steps): 15 to 22 s each on 4 vCPUs.", "r²SCAN relaxation, 2 runs: 15 s (9 atoms, 504 k-points, 4 steps) and 3.0 min (18 atoms, 252 k-points, spin-polarised, 5 steps) on 16 vCPUs (AMD EPYC).", "r²SCAN single point with band energies (18 atoms, 252 k-points, bands at 114 k-points, spin-polarised): 2.0 min on 16 vCPUs (AMD EPYC).", "Together these used 3.2 vCPU-hours."]}}